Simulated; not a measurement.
{"formula": "Ba3Mn2MoO9", "space_group": "P-3m1", "property": "orbital make-up of the electronic states", "method": {"name": "r²SCAN+U (U = 1.7 eV on Mn and 2.7 eV on Mo), with Löwdin's projections of the states", "program": "our DFT code", "known_error": "In our tests on eleven compounds of Cr to Ni, VASP's U, which acts on other orbitals than our DFT code's, gave the d states 1 to 9 points more of the valence edge, in one made the lowest empty state another band's, and moved the d states' centre up by up to 0.4 eV and the anion's p down by up to 0.6 in the five where those were compared, while another choice of orbitals often changes a share by 10 to 60% of itself."}, "notes": ["Our DFT code projects the states on free atoms' orbitals, made orthogonal by Löwdin's method, and our own script averages over energy, so counts and shares are approximate.", "A shell's centre is the mean energy of the middle 80% of its filled states, over all its element's atoms, and its marks are the means around their 10% and 90% points. Its count includes its share of the bonds, so a formally empty shell has one too.", "What a shell has below the lowest energy that is counted, as in the 2s bands of N, O and F, is left out, so its count can be short.", "Energies are from the Fermi level, and states are counted down to −12 eV, or −17 for Ba 5p. A shell may have gaps between its marks, so its centre is a mean and needn't be a level. Weight in a distant band can pull a mark far out, and the centre too.", "The U lowers the filled states of the shell that it acts on and raises the empty ones, so these figures depend on its size.", "Densities of states are of both spins, and are converged to about 5%, except beside narrow peaks and in dips. Those at the Fermi level are averaged over about 0.1 eV, so beside a steep edge they take in its tail.", "The rest of the states lies in shells that aren't named, such as most elements' outer s, or in no orbital, as between the atoms. Most metals' empty p shells aren't projected on, so their neighbours' counts and shares take in part of that weight.", "The empty d shell of Ba is projected on for the shares, and not for the counts.", "The d shell of Ba is wide enough to take in part of the neighbours' states, so its weight at the Fermi level can be too high.", "These states are calculated without spin–orbit coupling, which would split Ba 5p.", "The remaining notes are on the crystal's structure and ground state.", "r²SCAN+U can choose the wrong magnetic order, or give one to a crystal that really has none."], "caution": "The crystal's structure or ground state is in some doubt; see the notes after the results.", "values": {"filled_shells": {"Ba 5p": {"electrons_per_atom": 5.9, "centre_eV": -11.34, "lower_mark_eV": -11.7, "upper_mark_eV": -9.7}, "Mn 3d": {"electrons_per_atom": 5.0, "centre_eV": -3.77, "lower_mark_eV": -5.5, "upper_mark_eV": -1.1}, "Mo 4d": {"electrons_per_atom": 3.4, "centre_eV": -5.41, "lower_mark_eV": -6.8, "upper_mark_eV": -4.1}, "O 2p": {"electrons_per_atom": 5.1, "centre_eV": -3.26, "lower_mark_eV": -5.8, "upper_mark_eV": -1.5}}, "states_at_the_fermi_level_per_eV_per_atom": 0.03, "mean_states_per_eV_per_atom_in_ranges_from_the_fermi_level": {"−1.5 to 0 eV": 0.3, "−0.3 to 0 eV": 0.078, "0 to 0.3 eV": 0.017, "0 to 1.5 eV": null}, "shares_at_the_fermi_level_percent": {"Mn 3d": 49, "O 2p": 41, "Mo 4d": 2, "the rest": 8}, "states_at_the_fermi_level_per_eV_per_atom_of_its_element": {"Ba 5d": 0.0, "Mn 3d": 0.11, "Mo 4d": 0.009, "O 2p": 0.021}}, "structure": {"cell": {"a": 5.696, "c": 7.006}, "sites": [["Ba", "1a", 0, 0, 0], ["Ba", "2d", "1/3", "2/3", 0.3255], ["Mn", "2d", "1/3", "2/3", 0.8449], ["Mo", "1b", 0, 0, 0.5], ["O", "3e", 0.5, 0, 0], ["O", "6i", 0.1599, 0.8401, 0.6581]], "relaxed_in": "r²SCAN+U (U = 1.7 eV on Mn and 2.7 eV on Mo)", "starting_structure": "a calculated one from the Alexandria database"}, "ground_state": {"method": "r²SCAN+U", "program": "our DFT code", "energy_above_hull_meV_per_atom": 9, "magnetic_order": "ferromagnetic"}, "notes_on_the_results": {"notes": ["No value is given for the mean density of states from 0 to 1.5 eV, since the k-mesh may be too coarse for it.", "Within 1.5 eV of the Fermi level the density of states, per eV and atom and averaged over about 0.1 eV, is highest (1.21) at −1.40 eV. Within 1.5 eV of the Fermi level it is lowest (0.016) at +0.15 eV.", "The remaining notes are on the crystal's structure and ground state.", "The Mn ions lie on a symmetry axis and, by a rough count from the net moment, may have their d level partly filled, and only one Jahn–Teller distortion that alternates from ion to ion was tried, on Mn. So r²SCAN+U could have missed a gap that needs such a distortion, or an order of the orbitals or charges.", "The electrons with a U may settle in several states, and this is the lowest that a search found in this cell.", "The crystal comes out as a metal with its U, which suits insulators: a U favours moments, and an order of charges or orbitals that would open a gap can be missed.", "r²SCAN+U can leave a compound of trivalent Mn without a gap, and in another magnetic order, where the real one is an insulating antiferromagnet."]}, "run_times": {"this_property": ["Our DFT code, r²SCAN+U single point with density of states, 2 runs (15 atoms, 245 k-points, 1,690-point k-mesh for the density of states, spin-polarised): 49 to 55 s each on 16 vCPUs (AMD EPYC).", "Of these, the runs added for the analysis of the shells (methods run: r²SCAN+U) used 13 vCPU-minutes.", "Of these, the runs added for the analysis of the Fermi level (methods run: r²SCAN+U) used 15 vCPU-minutes.", "A calculation may also rest on runs that weren't added for it."]}}